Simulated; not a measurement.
{"formula": "Ba2NiPuO6", "space_group": "Fm-3m", "property": "relaxed structure and formation energy", "method": {"name": "r²SCAN+U (U = 2.4 eV on Ni)", "program": "dft", "known_error": "On oxides and halides with a U in our tests, it missed measured formation enthalpies by 0.03 eV per atom and volumes by 1% on average."}, "notes": ["A learned potential took the relaxation's first steps, and DFT finished it. No distortion of lower symmetry was looked for, except any that an order of spins or orbitals brings, so the crystal may be unstable against one.", "The values with spin–orbit coupling rest on a further run, with no atom moved and the spins started along c. All the others leave it out. With Pa to Cm we haven't tested the coupling's effect on the formation energy against measurement, and it can differ much between functionals and between programs.", "The hull is built from a list of measured and predicted phases of these elements, in the same method. Most of those were relaxed by a learned potential and then loosely by DFT, which in a few left the potential's cell as it was.", "The energies of the metals with a U, and of O₂, F₂ and Cl₂, each have a shift that is fitted to measured formation enthalpies.", "The density takes Pu's mass number as 244.", "The formation energy is relative to bcc Ba, Ni's fitted energy, distorted δ-Pu (not its usual form, antiferromagnetic in r²SCAN, unlike the real metal) and O₂'s fitted energy.", "Our list of phases has no other structure of this formula, so none was compared.", "A partly filled 5f shell has several states in r²SCAN, and a calculation can end in one that is up to 0.1 eV per atom above the lowest, with another gap and another ranking of the magnetic orders.", "The moments on plutonium are the spins alone, without the orbital moment, which opposes the spin and is usually as large or larger. The real moments on plutonium, and their order, may be quite different, or they may vanish.", "Plutonium has no stable isotope, so this crystal is radioactive.", "With spin–orbit coupling a gap in r²SCAN+U is usually too narrow, so it needn't be nearer the real one than the gap without.", "r²SCAN+U can choose the wrong magnetic order, or give one to a crystal that really has none."], "caution": "Some of these results are doubtful; see the notes after them.", "structure": {"cell": {"a": 8.291}, "sites": [["Ba", "8c", 0.25, 0.25, 0.25], ["Ni", "4a", 0, 0, 0], ["Pu", "4b", 0.5, 0.5, 0.5], ["O", "24e", 0.2506, 0, 0]], "relaxed_in": "r²SCAN+U (U = 2.4 eV on Ni)", "before_relaxation": {"source": "a calculated one from the Alexandria database", "space_group": "Fm-3m", "cell": {"a": 8.381}, "sites": [["Ba", "8c", 0.25, 0.25, 0.25], ["Ni", "4a", 0, 0, 0], ["Pu", "4b", 0.5, 0.5, 0.5], ["O", "24e", 0.252, 0, 0]]}}, "values": {"formation_energy_eV_per_atom": -2.774, "energy_above_hull_meV_per_atom": 0, "band_gap_eV": 0.67, "gap_is_direct": false, "least_direct_gap_eV": 0.73, "density_g_per_cm3": 7.85, "volume_Å3_per_atom": 14.25, "magnetic_order": "ferromagnetic", "kind_of_order_is_decided_in_this_method": true, "net_moment_μB_per_formula_unit": 4.0, "formation_energy_with_spin_orbit_eV_per_atom": -2.821, "band_gap_with_spin_orbit_eV": 0.56, "dimensions_of_bonding": 3, "is_polar": false, "nearest_neighbours_Å": {"Pu–O": 2.07, "Ni–O": 2.08, "Ba–O": 2.93}, "neighbours": {"Ba": "12 O at 2.93 Å [BaO₁₂ cuboctahedron]", "Ni": "6 O at 2.08 Å [NiO₆ octahedron]", "Pu": "6 O at 2.07 Å [PuO₆ octahedron]", "O": "1 Pu at 2.07 Å, 1 Ni at 2.08 Å and 4 Ba at 2.93 Å"}, "shortest_distances_of_other_pairs_Å": {"Ba–Ni": 3.59, "Ba–Pu": 3.59}, "lowest_mixture_of_other_formulas": [{"formula": "Ba2PuO5", "space_group": "C2/c", "share_of_atoms": 0.8, "formation_energy_eV_per_atom": -3.133, "structure_is_from": "Alexandria"}, {"formula": "NiO", "space_group": "Fm-3m", "share_of_atoms": 0.2, "formation_energy_eV_per_atom": -1.234, "structure_is_from": "the Materials Project"}], "energy_above_that_mixture_meV_per_atom": -21}, "notes_on_the_results": {"notes": ["Through its 12 O, Ba shares faces with 6 Ba, 4 Ni and 4 Pu, and corners with 12 Ba. Through its 6 O, Ni shares faces with 8 Ba, and corners with 6 Pu. Through its 6 O, Pu shares faces with 8 Ba, and corners with 6 Ni.", "The relaxed crystal is itself among the listed phases, one built by analogy with a form of Ba₂NiUO₆.", "A distortion to a lower symmetry strains the crystal by up to 0.4%, which is averaged out in the structure that is given.", "Occupations of the d shells' natural orbitals, out of 1 for each spin, with U = 2.4 eV on Ni: Ni, majority 1.00 × 2, 0.99, 0.97 × 2 and minority 0.99 × 3, 0.16 × 2.", "The band gap is indirect, from L to X. Both edges of the gap belong to the majority spin. The least direct gap within one spin lies at L. r²SCAN puts the filled 5f levels of plutonium too high and the empty ones too low, so the real gap may be much wider than r²SCAN's, as it was by 1.5 to 2 eV in our tests of three dioxides.", "Spin–orbit coupling changes the gap by at most a third, and on average narrows the direct gaps by under a third of the least one, so the bands are taken not to be inverted by it."]}, "run_times": {"relaxation_and_ground_state": ["The learned potential PET-OMat, first guess at the structure, which DFT may not use (10 atoms): 8 s on 4 vCPUs (AMD EPYC).", "r²SCAN+U single point, 26 runs: from 8 s (10 atoms, 5×5×5 k-mesh, light settings) to 48 s (10 atoms, 320 k-points, spin-polarised) on 4 vCPUs (Intel Xeon), summing to 10 min.", "r²SCAN+U single point, 25 runs (spin-polarised): from 6 s (10 atoms, 128 k-points, light settings) to 3.0 min (20 atoms, 196 k-points) on 16 vCPUs, summing to 19 min.", "r²SCAN+U search for the lowest filling of the orbitals (10 atoms, 16 k-points, spin-polarised, light settings): 2.7 min on 4 vCPUs (Intel Xeon).", "r²SCAN+U relaxation, 8 runs (spin-polarised): from 27 s (10 atoms, 7×7×7 k-mesh, 5 steps) to 9.2 min (20 atoms, 72 k-points, 19 steps) on 16 vCPUs (Intel Xeon), summing to 26 min.", "r²SCAN+U single point with band energies, 2 runs (10 atoms, 320 k-points, spin-polarised): 18 s (bands at 33 k-points) and 21 s (bands at 103 k-points) on 16 vCPUs (Intel Xeon).", "r²SCAN+U single point with band energies (10 atoms, 108 k-points, bands at 16 k-points, spin-polarised): 29 s on 4 vCPUs (Intel Xeon).", "r²SCAN+U+SOC single point with band energies, 2 runs (10 atoms, 108 k-points): 1.8 min (bands at 16 k-points) and 3.2 min (with a search for the band edges over many further k-points) on 16 vCPUs (Intel Xeon).", "Together these used 14 vCPU-hours."]}}